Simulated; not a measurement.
{"formula": "BaAuGa3", "space_group": "I4mm", "property": "orbital make-up of the electronic states", "method": {"name": "r²SCAN, with Löwdin's projections of the states", "program": "our DFT code", "known_error": "In our tests on 61 crystals, our DFT code and VASP agreed within 0.05 eV on a centre and 1 point on a share nine times in ten, but another choice of orbitals often changes a share by 10 to 60% of itself, and typically moves a centre by 0.1 eV, or by 0.3 for an early metal's d and 0.7 for a metal's p."}, "notes": ["Our DFT code projects the states on free atoms' orbitals, made orthogonal by Löwdin's method, and our own script averages over energy, so counts and shares are approximate.", "A shell's centre is the mean energy of the middle 80% of its filled states, over all its element's atoms, and its marks are the means around their 10% and 90% points. Its count includes its share of the bonds, so a formally empty shell has one too.", "Energies are from the Fermi level, and states are counted down to −12 eV, or −17 for Ba 5p, Ga 4s and Ga 4p. A shell may have gaps between its marks, so its centre is a mean and needn't be a level. Weight in a distant band can pull a mark far out, and the centre too.", "Densities of states are of both spins, and are converged to about 5%, except beside narrow peaks and in dips. Those at the Fermi level are averaged over about 0.1 eV, so beside a steep edge they take in its tail.", "The rest of the states lies in shells that aren't named, such as most elements' outer s, or in no orbital, as between the atoms. Most metals' empty p shells aren't projected on, so their neighbours' counts and shares take in part of that weight.", "The empty d shell of Ba is projected on for the shares, and not for the counts.", "The d shell of Ba is wide enough to take in part of the neighbours' states, so its weight at the Fermi level can be too high.", "These states are calculated without spin–orbit coupling, which would split Au 5d and Ba 5p."], "structure": {"cell": {"a": 4.521, "c": 11.066}, "sites": [["Ba", "2a", 0, 0, 0], ["Au", "2a", 0, 0, 0.3714], ["Ga", "2a", 0, 0, 0.6131], ["Ga", "4b", 0, 0.5, 0.2474]], "relaxed_in": "r²SCAN", "starting_structure": "a calculated one from the Alexandria database"}, "values": {"filled_shells": {"Ba 5p": {"electrons_per_atom": 5.9, "centre_eV": -13.41, "lower_mark_eV": -13.6, "upper_mark_eV": -12.2}, "Au 5d": {"electrons_per_atom": 9.6, "centre_eV": -4.99, "lower_mark_eV": -6.0, "upper_mark_eV": -3.8}, "Ga 4s": {"electrons_per_atom": 1.3, "centre_eV": -6.03, "lower_mark_eV": -9.0, "upper_mark_eV": -1.9}, "Ga 4p": {"electrons_per_atom": 2.3, "centre_eV": -3.0, "lower_mark_eV": -8.4, "upper_mark_eV": -0.5}}, "states_at_the_fermi_level_per_eV_per_atom": 0.4, "mean_states_per_eV_per_atom_in_ranges_from_the_fermi_level": {"−1.5 to 0 eV": 0.47, "−0.3 to 0 eV": 0.41, "0 to 0.3 eV": 0.39, "0 to 1.5 eV": 0.32}, "shares_at_the_fermi_level_percent": {"Ga 4p": 56, "Ba 5d": 23, "Ga 4s": 9, "Au 5d": 5, "the rest": 8}, "states_at_the_fermi_level_per_eV_per_atom_of_its_element": {"Ba 5d": 0.46, "Au 5d": 0.089, "Ga 4s": 0.059, "Ga 4p": 0.37}}, "ground_state": {"method": "r²SCAN", "program": "our DFT code", "energy_above_hull_meV_per_atom": 14, "magnetic_order": "none"}, "notes_on_the_results": {"notes": ["Within 1.5 eV of the Fermi level the density of states, per eV and atom and averaged over about 0.1 eV, is highest (0.58) at −0.90 eV. It stays above half of that from −1.98 to +0.72 eV, which reaches beyond those 1.5 eV. Within 1.5 eV of the Fermi level it is lowest (0.24) at +0.90 eV.", "The remaining notes are on the crystal's structure and ground state.", "The crystal lies 14 meV per atom above another structure of this formula, one built by analogy with a form of BaAuCd₃, in space group Cmcm."]}, "run_times": {"this_property": ["Our DFT code, r²SCAN single point with density of states, 2 runs (5 atoms, 9×9×9 k-mesh, 16×16×16 k-mesh for the density of states): 62 to 69 s each on 4 vCPUs (AMD EPYC).", "Of these, the runs added for the analysis of the shells (methods run: r²SCAN) used 4.6 vCPU-minutes.", "Of these, the runs added for the analysis of the Fermi level (methods run: r²SCAN) used 4.1 vCPU-minutes.", "A calculation may also rest on runs that weren't added for it."]}}